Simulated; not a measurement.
{"formula": "HfOS", "space_group": "P2_13", "property": "surface energy and band edges", "of": {"face": "(2 1 0)", "termination": "O, with OS at 0.34 Å beneath it as cut"}, "method": {"name": "r²SCAN on a slab, with HSE06 for the band edges that are marked so", "program": "dft", "known_error": "In our tests on ten faces, ionisation energies were on average 0.4 eV off in HSE06 and 0.8 in r²SCAN, and up to 1.1 and 1.7 too low (MgO), and seven faces' affinities 0.3 and 0.4 eV off on average, and up to 0.9 and 1.2; the surface energy is untested."}, "notes": ["The band edges are the crystal's own, and leave out the face's states in the gap.", "The cut breaks 11.1 Hf–S (2.57 to 2.71 Å) and 5.5 Hf–O (2.08 Å) bonds per nm², for the two new faces together.", "The slab is bare and stoichiometric. A learned potential (PET-OMat) chose its cut and starting positions, from which r²SCAN relaxed it, with its middle held. A reconstruction may have been missed.", "The remaining notes are on the crystal's structure and ground state.", "The gap in r²SCAN is typically 20 to 30% too narrow, by our tests.", "With spin–orbit coupling a gap in r²SCAN is usually too narrow, so it needn't be nearer the real one than the gap without."], "caution": "The crystal's structure or ground state is in some doubt; see the notes after the results.", "structure": {"cell": {"a": 5.681}, "sites": [["Hf", "4a", 0.32, 0.32, 0.32], ["O", "4a", 0.9048, 0.9048, 0.9048], ["S", "4a", 0.5812, 0.5812, 0.5812]], "relaxed_in": "r²SCAN", "starting_structure": "a calculated one from the Materials Project", "slab": {"atoms": 84, "thickness_A": 17.8, "surface_cell": {"a": 5.68, "b": 12.7, "gamma": 90.0}}}, "values": {"surface_energy_J_per_m2": 1.14, "ionisation_energy_eV": 6.86, "electron_affinity_eV": 3.57, "ionisation_energy_hse06_eV": 7.28, "electron_affinity_hse06_eV": 3.27, "gap_at_face_eV": 2.85, "filled_surface_states_above_valence_top_eV": 0.43, "tensile_surface_stress_averaged_over_directions_N_per_m": 1.8, "outer_atoms_move_out_from_slab_middle_A": {"O": -0.15}}, "ground_state": {"method": "r²SCAN", "program": "dft", "energy_above_hull_meV_per_atom": 0, "magnetic_order": "none"}, "notes_on_the_results": {"notes": ["The values leave out spin–orbit coupling, which takes the crystal's gap from 3.29 to 3.18 eV, and can move both band edges.", "The remaining notes are on the crystal's structure and ground state.", "Learned potentials relaxed some other structures of this formula and put them higher, and DFT didn't calculate them, so one may still be lower."]}, "run_times": {"this_property": ["The learned potential PET-OMat, first guess at the structure, which DFT may not use (12 atoms): 13 s on 4 vCPUs (AMD EPYC).", "The learned potential PET-OMat, screening and relaxations of candidate slabs, 3 runs (at most 128 atoms): from 66 s (1 face) to 4.8 min (9 faces) on 16 vCPUs, summing to 8.7 min.", "r²SCAN single point, 5 runs (cell with vacuum): from 14 s (36 atoms, 12 k-points) to 48 s (84 atoms, 8 k-points) on 16 vCPUs (AMD EPYC), summing to 2.5 min.", "r²SCAN single point, 3 runs (cell with vacuum): from 29 s (36 atoms, 6 k-points) to 43 s (60 atoms, 3 k-points) on 4 vCPUs (AMD EPYC), summing to 1.7 min.", "r²SCAN single point, 5 runs: from 8 s (12 atoms, 72 k-points) to 3.0 min (60 atoms, 8 k-points, cell with vacuum) on 4 vCPUs (Intel Xeon), summing to 4.3 min.", "r²SCAN relaxation in a fixed cell (48 atoms, 4 k-points, cell with vacuum, 6 steps): 29 s on 4 vCPUs (AMD EPYC 9R45).", "r²SCAN relaxation in a fixed cell (60 atoms, 6 k-points, cell with vacuum, 9 steps): 73 s on 16 vCPUs (AMD EPYC).", "r²SCAN relaxation in a fixed cell, 4 runs (cell with vacuum): from 15 s (36 atoms, 6 k-points, 5 steps) to 61 s (84 atoms, 6 k-points, 6 steps) on 16 vCPUs (AMD EPYC), summing to 2.2 min.", "r²SCAN single point with band energies, 3 runs (cell with vacuum): from 55 s (72 atoms, 9 k-points, bands at 8 k-points) to 2.3 min (84 atoms, 8 k-points, bands at 18 k-points) on 16 vCPUs (AMD EPYC), summing to 4.7 min.", "r²SCAN single point with band energies, 2 runs (12 atoms, bands at 1 k-point): 7 s (32 k-points) and 9 s (54 k-points) on 4 vCPUs (AMD EPYC).", "HSE06 single point with band energies (12 atoms, 32 k-points, bands at 2 k-points): 18 s on 16 vCPUs (AMD EPYC).", "HSE06 single point, 3 runs (cell with vacuum): from 51 s (48 atoms, 4 k-points) to 1.7 min (60 atoms, 3 k-points) on 16 vCPUs (AMD EPYC), summing to 3.7 min.", "Together these used 6.7 vCPU-hours.", "These runs were for 3 cuts of its faces together."]}}